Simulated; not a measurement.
{"formula": "MgIn2GeO6", "space_group": "R3", "property": "effective masses", "method": {"name": "r²SCAN without spin–orbit coupling or phonons, as the bare bands' conductivity masses, averaged over each edge's carriers at 300 K", "program": "The DFT code and BoltzTraP2 26.3.1", "known_error": "We have no test on bands as narrow as its holes', whose masses depend strongly on the functional, and whose real carriers often hop as small polarons, while in our tests the electrons' masses of 12 semiconductors were 8% off HSE06's."}, "notes": ["A carrier's mass is the harmonic mean over directions.", "The distance to the next band is the least at one k-point, among the states within 0.1 eV of the edge.", "Coordinates of k are in the reciprocal axes of the conventional cell.", "The remaining notes are on the crystal's structure and ground state.", "The gap in r²SCAN is typically 20 to 30% too narrow, by our tests."], "structure": {"cell": {"a": 5.249, "c": 13.837}, "sites": [["Mg", "3a", 0, 0, 0], ["In", "3a", 0, 0, 0.2176], ["In", "3a", 0, 0, 0.721], ["Ge", "3a", 0, 0, 0.5081], ["O", "9b", 0.0279, 0.7296, 0.5987], ["O", "9b", 0.0505, 0.3363, 0.1054]], "relaxed_in": "r²SCAN", "starting_structure": "a calculated one from the Alexandria database"}, "values": {"electron_mass_mₑ": 0.27, "electron_masses_by_direction_mₑ": {"in the ab plane": 0.26, "along c": 0.28}, "electron_density_of_states_mass_mₑ": 0.26, "effective_density_of_conduction_states_at_300_K_per_cm3": 3.4e+18, "conduction_bottom_at": "Γ", "distance_to_the_next_conduction_band_eV": 3.03, "hole_mass_mₑ": 3.1, "hole_masses_by_direction_mₑ": {"in the ab plane": 2.9, "along c": 3.6}, "hole_density_of_states_mass_mₑ": 11, "effective_density_of_valence_states_at_300_K_per_cm3": 8.9e+20, "valence_top_at": "near k = (0.26, −0.11, 0.14)", "distance_to_the_next_valence_band_eV": 0.0}, "ground_state": {"method": "r²SCAN", "program": "dft", "energy_above_hull_meV_per_atom": 42, "magnetic_order": "none"}, "run_times": {"this_property": ["r²SCAN single point with band energies, 2 runs (10 atoms, 98 k-points): 7 s (bands at 1 k-point) and 16 s (bands at 78 k-points) on 4 vCPUs (AMD EPYC).", "r²SCAN single point with band energies, 4 runs (10 atoms, 98 k-points): from 9 s (bands at 320 k-points) to 16 s (bands at 264 k-points) on 16 vCPUs (AMD EPYC), summing to 47 s.", "BoltzTraP2, band interpolation and Boltzmann transport (10 atoms, 5 bands, 602 irreducible k-points): 8 s on 4 vCPUs (AMD EPYC).", "Together these used 15 vCPU-minutes."]}}